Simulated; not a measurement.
{"formula": "La2RuZn16", "space_group": "R3m", "property": "Mössbauer parameters", "of": {"nucleus": "99Ru"}, "method": {"name": "r²SCAN", "program": "dft", "known_error": "In our tests its isomer shifts missed 11 measured ones by 0.06 mm/s on average, of a range of 1.9."}, "notes": ["The parameters are for atoms at rest. Velocities are for the γ ray of 89.4 keV. The coupling is eQVzz, for the excited level's tabulated quadrupole moment Q of +231 mb (Stone, IAEA, INDC(NDS)-0833, 2021).", "The isomer shift is against Ru metal, from the density at the nucleus by a straight line that is fitted to the measured shifts of 11 sites. Four of those are complex ions, which we calculated in salts of our own choice. We haven't compared this nucleus's calculated couplings with measured ones."], "structure": {"cell": {"a": 9.024, "c": 13.125}, "sites": [["La", "3a", 0, 0, 0], ["La", "3a", 0, 0, 0.3294], ["Ru", "3a", 0, 0, 0.5575], ["Zn", "3a", 0, 0, 0.7567], ["Zn", "9b", 0.1636, 0.8364, 0.4904], ["Zn", "9b", 0.1673, 0.8327, 0.1463], ["Zn", "9b", 0.1694, 0.8306, 0.8389], ["Zn", "18c", 0.0522, 0.3856, 0.3229]], "relaxed_in": "r²SCAN", "starting_structure": "a calculated one from the Alexandria database"}, "values": {"sites": {"Ru": {"isomer_shift_mm_per_s": -0.55, "quadrupole_coupling_mm_per_s": 0.26, "Vzz_1e21_V_per_m2": 3.38, "asymmetry": 0, "Vzz_axis": "along c (towards a neighbouring Zn)"}}}, "ground_state": {"method": "r²SCAN", "program": "dft", "energy_above_hull_meV_per_atom": 15, "magnetic_order": "none"}, "notes_on_the_results": {"notes": ["By Löwdin's projections, Ru's d orbitals hold 7.98 electrons, and dxy + dx²−y² − (dxz + dyz)/2 − dz² is +0.02, with z along the axis of Vzz. These counts move charge from anions to cations, so they compare only between sites with like neighbours, and to about 0.03 electron. A positive imbalance makes Vzz more positive, but uneven p orbitals, which aren't counted, often outweigh it."]}, "run_times": {"this_property": ["r²SCAN single point with electric field gradients, 2 runs (19 atoms): 28 s (400 k-points) and 43 s (720 k-points) on 16 vCPUs (AMD EPYC).", "r²SCAN single point (19 atoms, 400 k-points): 43 s on 16 vCPUs (AMD EPYC).", "Together these used 30 vCPU-minutes."]}}